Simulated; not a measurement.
{"formula": "NiCoCm2O6", "space_group": "R-3", "property": "refractive index and optical absorption", "method": {"name": "r²SCAN+U by independent particles, moved to HSE06's gap, without excitons, local fields, phonons or spin–orbit coupling", "program": "dft", "known_error": "We have no test on magnets, and in our tests on 54 other crystals with direct gaps over 1.2 eV, it missed the refractive index measured below the gap by 3% on average."}, "notes": ["Spin–orbit coupling, which is left out, narrows the band gap by an estimated 0.29 eV, and may move the onsets by as much.", "The onsets share the error of HSE06's gap. We have no test on such magnets, and in our tests on four magnetic dioxides of actinides HSE06 missed the measured gap by 0.3 eV on average.", "Coordinates of k are in the reciprocal axes of the conventional cell.", "The remaining notes are on the crystal's structure and ground state.", "Nearly all the compounds of Cm from which the hull is built are copies of like elements' compounds, so a missing competing phase is likelier than usual.", "In our tests on oxides, the gap in r²SCAN with a U missed measured ones by 0.5 eV on average, and was about as often too wide as too narrow.", "With spin–orbit coupling a gap in r²SCAN+U is usually too narrow, so it needn't be nearer the real one than the gap without.", "r²SCAN+U can choose the wrong magnetic order, or give one to a crystal that really has none."], "caution": "The crystal's structure or ground state is in some doubt; see the notes after the results.", "values": {"refractive_index_at_long_wavelengths": 2.93, "electronic_permittivity": 8.58, "refractive_index_at_589_nm": 4.66, "refractive_index_at_589_nm_by_polarisation": {"across c": 4.74, "along c": 4.51}, "birefringence_at_long_wavelengths": 0.062, "birefringence_at_589_nm": 0.231, "abbe_number": null, "onset_of_direct_absorption_at_1_per_μm_eV": 1.94, "onset_above_band_gap_eV": 0.42, "onset_of_direct_absorption_at_10_per_μm_eV": 1.99, "direct_absorption_at_589_nm_per_μm": 47, "efficiency_of_an_ideal_solar_cell_0.5_μm_thick_by_direct_absorption_percent": 17.7}, "structure": {"cell": {"a": 5.474, "c": 12.797}, "sites": [["Ni", "3a", 0, 0, 0], ["Co", "3b", 0, 0, 0.5], ["Cm", "6c", 0, 0, 0.2517], ["O", "18f", 0.0138, 0.4314, 0.2496]], "relaxed_in": "r²SCAN+U (U = 2.4 eV on Ni and 2.3 eV on Co)", "starting_structure": "a guess, made by putting other elements into another crystal's structure, with its cell estimated from like compounds, by learned potentials and a fit to DFT's volumes"}, "ground_state": {"method": "r²SCAN+U", "program": "dft", "energy_above_hull_meV_per_atom": 32, "magnetic_order": "ferrimagnetic"}, "notes_on_the_results": {"notes": ["Every transition is moved up by 0.84 eV, which makes the least direct gap 1.94 eV, as in HSE06. The band gap in HSE06 is 1.52 eV, and without phonons nothing is absorbed between the two.", "The transition across r²SCAN+U's least direct gap, at the zone-boundary point k = (0.5, 0, 0.5), is weak: its Kane energy 2|p|²/m is 0.63 eV, as a mean over polarisations (0.92 across c and 0.05 along c). The first transition at that point whose mean Kane energy is 1 eV or more lies 0.13 eV higher. But absorption is strong just above that gap, so the transition across the least direct gap doesn't describe the edge.", "Up to 9 eV, the mean ε₂, smoothed by 0.1 eV, has peaks of 15 at 2.2 eV, 3.5 at 4.1 eV, 4.0 at 5.7 eV and 6.6 at 7.8 eV.", "Light of 589 nm lies above the direct gap, so the index there is the real part of a complex one, which we haven't tested and which can change fast with the wavelength. The mean index doesn't rise from 656 nm to 486, where it is 4.09 and 2.64, so it has no Abbe number.", "Sunlight (AM1.5G) offers 28.4 mA/cm² above the band gap of 1.52 eV, of which a film 500 nm thick on a mirror, with no reflection at its front, absorbs 15.9 by direct transitions. With only the radiative loss of a perfect absorber with that gap, a film's efficiency would be 17.7%. With so indirect a gap a real film also absorbs with a phonon's help, as silicon does, and could be far more efficient.", "In a magnet one shift for all transitions is crude, and those within an ion's own shell, which colour many such crystals, are missing. Its magnetic order, with its orbitals, has less symmetry than the given structure, and so adds to any difference between polarisations. Domains, or warmth, would average that part out. If p, d or f levels of Cm form a band edge, spin–orbit coupling mixes them, which can brighten a weak or forbidden transition, though not one that parity forbids. r²SCAN+U misplaces the f levels of Cm, so the transitions from or to them are unreliable.", "The remaining notes are on the crystal's structure and ground state.", "One compound that might be among its lowest competing phases, Co₃Cm₄O₁₀ (structure by analogy, space group P2_1/c, with 68 atoms in its primitive cell), went uncalculated, so the energy above the hull may be too low.", "Another structure of this formula, one built by analogy with a form of Sm₂NiCoO₆, in space group P2_1/c, lies 13 meV per atom below the crystal."]}, "run_times": {"this_property": ["HSE06 single point with band energies (10 atoms, 4×4×4 k-mesh, bands at 2 k-points, spin-polarised): 1.9 min on 16 vCPUs (Intel Xeon).", "r²SCAN+U single point with independent-particle optics, 2 runs (10 atoms, 7×7×7 k-mesh, spin-polarised): 3.1 min (1 k-point for the optics, 47 empty bands) and 23 min (61 empty bands, k·p interpolation between the k-points) on 4 vCPUs (Intel Xeon).", "Together these used 2.2 vCPU-hours."]}}